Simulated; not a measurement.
{"material": "Pm-3n Mo₃Si(100) on I4/mmm MoSi₂(001)", "family": "joints between two conductors", "design": {"substrate": "MoSi2", "film": "Mo3Si", "fit": 1}, "method": "One abrupt interface between two stoichiometric slabs in vacuum, at 0 K, with the film strained to the substrate. Indices are on the axes of each space group's standard setting. Each crystal was relaxed beforehand in r²SCAN+rVV10 in VASP. The learned potential PET-MAD ranked its faces and endings, and with D3 chose the arrangement, and but for magnetic metals and some other magnets set the film's thinning and inner displacements and each slab's far face, which DFT holds as they are. r²SCAN+rVV10 in our DFT code (PAW, 480 eV, dipole correction) relaxed up to 6 Å on each side of the interface, and the same atoms of each slab alone, for up to three pairs of endings. The values are those of the pair with the highest work of separation less the cost of its two cuts, which is the potential's less what the bare slabs gain in DFT.", "check_against_measurements": {"summary": "The works were compared with published values for 30 pairs. The 6 pairs of solid elements, whose values rest on estimated surface energies, were 0.27 J/m² off (root mean square), but the 24 of a metal on a carbide, nitride or boride, mostly measured as liquid drops and then raised by 28% (the median by which the solid metals' calculated surface energies exceed their liquids' measured surface tensions), were 1.3 J/m² too high on average, and their differences hardly beat predicting none (1.15 against 1.26 J/m²). The work functions of 41 faces, nearly all of elements, were 0.31 eV off, and 0.11 eV too low on average. Works between other compounds, and the distance, are unchecked. About a fifth of the library was added after this comparison: most of its magnets, ordered alloys and semimetals, every crystal of over 24 atoms, and those with Pr, Nd or a noble gas.", "properties": {"work of separation": {"bar": "missed, with an error in a change of 1.18 J/m², against a bar of 0.45 and 1.44 for predicting no change", "least_change_taken_as_resolved": "1.45 J/m²"}, "contact potential": {"bar": "missed, with an error in a change of 0.41 eV, against a bar of 0.30 and 0.82 for predicting no change", "least_change_taken_as_resolved": "0.45 eV"}}}, "warnings": ["Nothing tests how far the two crystals would react in time, or whether this interface could be grown. Other faces, endings or oxygen contents can give very different values."], "caution": "Some of these results are doubtful; see the notes after them.", "substrate": {"formula": "MoSi2", "space_group": "I4/mmm", "lattice_lengths_A": [3.198, 3.198, 7.817], "face": "(001)", "cells_in_the_ending": 1, "outer_planes_before_relaxing": "Si, Mo at 1.3 Å, Si at 2.6 Å", "on_the_relaxed_bare_face": "each element's outermost atom lies at a depth of 0.0 Å for Si and 1.2 Å for Mo", "bare_work_function_eV": 4.6}, "film": {"formula": "Mo3Si", "space_group": "Pm-3n", "lattice_lengths_A": [4.884, 4.884, 4.884], "face": "(100)", "cells_in_the_ending": 1, "outer_planes_before_relaxing": "Mo, Mo₂Si at 1.2 Å, Mo at 2.4 Å", "on_the_relaxed_bare_face": "each element's outermost atom lies at a depth of 0.0 Å for Mo and 1.0 Å for Si", "note": "The lattice lengths are the unstrained crystal's, and the bare levels the strained film's.", "bare_work_function_eV": 3.9}, "fit": "2 cells of Mo₃Si(100) on 5 of MoSi₂(001), with [01-1] along [120], in 51.1 Å² and 85 atoms; the film is strained by +3.5% and +3.5% in the plane and −1.3% along its normal", "values": {"work_of_separation_J_per_m2": 4.38, "shortest_distance_across_A": 2.52, "contact_potential_eV": -0.7}, "standard_errors": {}, "definitions": {"work_of_separation_J_per_m2": "The energy to part the interface into two relaxed slabs, with the film still strained.", "shortest_distance_across_A": "The shortest distance between an atom of the substrate and one of the film.", "contact_potential_eV": "The film's work function less the substrate's, on the bare faces that join."}, "search": ["the learned potential PET-MAD, with D3's dispersion, relaxed 32 placings of 2 pairs of endings, and has a work of separation of 4.14 J/m² for this one", "MoSi₂ ends, before relaxing and in one cell of its face, in Si, Mo at 1.3 Å, Si at 2.6 Å", "Mo₃Si ends, before relaxing and in one cell of its face, in Mo, Mo₂Si at 1.2 Å, Mo at 2.4 Å"], "other_endings": ["in the same DFT with Mo₃Si ending in Mo₂Si, Mo at 1.2 Å, Mo₂Si at 2.4 Å, which ranks 0.75 J/m² behind: contact potential +0.01 eV and work of separation 3.66 J/m², with a bare work function of 4.61 eV for Mo₃Si and Si–Si nearest across (its joined cell's furthest atom, of Mo, moved 0.32 Å)"], "bonding": "shortest distance across 2.52 Å (Mo–Si, the film's atom first); contacts within 1.17 times their covalent radii and 0.7 Å of both atoms' shortest: Mo–Si 29.3 per nm² at 2.52–3.08 Å, Si–Si 2.0 per nm² at 2.56 Å, Mo–Mo 3.9 per nm² at 2.72 Å", "structure": {"cell_A": [[3.198, 6.396, 0.0], [-6.396, 3.198, 0.0], [0.0, 0.0, 35.84]], "symbols": "Si Mo Si Si Mo Si Si Mo Si Si Mo Si Si Mo Si Si Mo Si Si Mo Si Si Mo Si Si Mo Si Si Mo Si Si Mo Si Si Mo Si Si Mo Si Si Mo Si Si Mo Si Mo Mo Si Mo Mo Mo Si Mo Mo Mo Si Mo Mo Mo Si Mo Mo Mo Si Mo Mo Mo Si Mo Mo Mo Si Mo Mo Mo Si Mo Mo Mo Si Mo Mo Mo Si Mo", "substrate_atoms": 45, "positions_from_the_learned_potential_A": [[-1.6, 4.79, 6.77], [-3.2, 3.2, 8.01], [-1.6, 4.8, 9.26], [-0.0, 6.4, 10.57], [-1.6, 4.8, 11.84], [-3.2, 3.18, 13.14], [-1.6, 4.8, 14.41], [-3.13, 3.22, 15.68], [-1.6, 4.8, 17.03], [-1.6, 7.99, 6.77], [-3.2, 6.39, 8.01], [-1.6, 7.99, 9.26], [-3.2, 3.2, 10.57], [-1.6, 7.99, 11.84], [-3.21, 6.4, 13.13], [-1.62, 8.01, 14.53], [-3.18, 6.36, 15.65], [-4.84, 3.64, 17.61], [-4.79, 4.79, 6.77], [-3.2, 9.59, 8.01], [-4.8, 4.8, 9.26], [-3.2, 6.4, 10.57], [-4.8, 4.8, 11.84], [-0.0, 0.0, 13.15], [-4.8, 4.79, 14.52], [-3.2, 9.59, 15.73], [-4.8, 6.37, 17.54], [1.6, 4.79, 6.77], [-0.0, 3.2, 8.01], [1.6, 4.8, 9.26], [-0.0, 0.0, 10.57], [1.6, 4.8, 11.84], [0.01, 3.19, 13.13], [1.6, 4.8, 14.52], [-0.02, 3.24, 15.65], [1.65, 5.92, 17.61], [-1.6, 1.6, 6.77], [-0.0, 6.39, 8.01], [-1.6, 1.6, 9.26], [-0.0, 3.2, 10.57], [-1.6, 1.6, 11.84], [0.01, 6.41, 13.14], [-1.58, 1.58, 14.53], [-0.06, 6.38, 15.68], [-0.0, 7.99, 17.55], [-4.38, 5.12, 28.93], [-3.62, 2.82, 28.93], [-1.61, 4.78, 29.07], [-2.41, 7.18, 28.18], [-2.81, 4.38, 26.75], [-0.42, 5.18, 26.75], [1.59, 3.18, 26.74], [-2.41, 7.18, 25.66], [-4.41, 5.18, 24.41], [-3.61, 2.78, 24.41], [-1.61, 4.78, 24.41], [-2.41, 7.17, 23.2], [-2.8, 4.38, 22.04], [-0.43, 5.17, 22.04], [1.59, 3.18, 22.04], [-2.41, 7.16, 20.74], [-4.44, 5.15, 19.73], [-3.64, 2.79, 19.76], [-1.61, 4.78, 19.61], [-2.4, 7.2, 18.14], [0.41, 6.72, 28.93], [1.17, 4.42, 28.93], [3.19, 6.38, 29.07], [-0.81, 2.38, 28.18], [1.99, 5.98, 26.75], [-5.22, 3.58, 26.75], [-0.01, 7.97, 26.74], [-0.81, 2.38, 25.66], [0.38, 6.78, 24.41], [1.19, 4.38, 24.41], [3.18, 6.38, 24.41], [-0.81, 2.38, 23.2], [1.99, 5.98, 22.07], [-5.22, 3.57, 22.08], [-0.01, 7.98, 22.05], [-0.81, 2.4, 20.74], [0.42, 6.77, 19.75], [1.21, 4.41, 19.73], [-3.2, 9.57, 19.76], [-0.83, 2.43, 18.14]], "relaxed_positions_A": [[-1.6, 4.79, 6.77], [-3.2, 3.2, 8.01], [-1.6, 4.8, 9.26], [-0.0, 6.4, 10.57], [-1.6, 4.8, 11.84], [-3.21, 3.18, 13.14], [-1.6, 4.8, 14.43], [-3.14, 3.22, 15.72], [-1.6, 4.8, 17.06], [-1.6, 7.99, 6.77], [-3.2, 6.39, 8.01], [-1.6, 7.99, 9.26], [-3.2, 3.2, 10.57], [-1.6, 7.99, 11.84], [-3.2, 6.4, 13.12], [-1.62, 8.01, 14.52], [-3.19, 6.36, 15.71], [-4.83, 3.69, 17.65], [-4.79, 4.79, 6.77], [-3.2, 9.59, 8.01], [-4.8, 4.8, 9.26], [-3.2, 6.4, 10.57], [-4.8, 4.8, 11.84], [-0.0, 0.0, 13.15], [-4.81, 4.79, 14.51], [-3.2, 9.59, 15.78], [-4.8, 6.38, 17.61], [1.6, 4.79, 6.77], [-0.0, 3.2, 8.01], [1.6, 4.8, 9.26], [-0.0, 0.0, 10.57], [1.6, 4.8, 11.84], [0.0, 3.19, 13.12], [1.61, 4.81, 14.51], [-0.01, 3.24, 15.71], [1.64, 5.87, 17.64], [-1.6, 1.6, 6.77], [-0.0, 6.39, 8.01], [-1.6, 1.6, 9.26], [-0.0, 3.2, 10.57], [-1.6, 1.6, 11.84], [0.01, 6.42, 13.14], [-1.57, 1.58, 14.52], [-0.06, 6.38, 15.72], [-0.0, 8.0, 17.59], [-4.38, 5.13, 28.97], [-3.62, 2.83, 28.97], [-1.6, 4.79, 29.12], [-2.4, 7.18, 28.22], [-2.8, 4.39, 26.79], [-0.41, 5.18, 26.79], [1.6, 3.19, 26.78], [-2.4, 7.19, 25.7], [-4.4, 5.19, 24.46], [-3.6, 2.78, 24.46], [-1.6, 4.79, 24.46], [-2.4, 7.17, 23.24], [-2.77, 4.4, 22.07], [-0.44, 5.18, 22.07], [1.59, 3.19, 22.09], [-2.39, 7.18, 20.79], [-4.44, 5.16, 19.78], [-3.63, 2.79, 19.79], [-1.6, 4.79, 19.62], [-2.39, 7.15, 18.19], [0.42, 6.73, 28.97], [1.18, 4.43, 28.97], [3.2, 6.39, 29.12], [-0.8, 2.39, 28.22], [2.0, 5.99, 26.79], [-5.21, 3.58, 26.79], [-0.0, 7.98, 26.78], [-0.8, 2.39, 25.7], [0.39, 6.79, 24.46], [1.2, 4.38, 24.46], [3.19, 6.38, 24.46], [-0.81, 2.4, 23.24], [2.01, 5.99, 22.12], [-5.22, 3.58, 22.12], [-0.01, 7.98, 22.09], [-0.81, 2.4, 20.79], [0.43, 6.78, 19.78], [1.23, 4.42, 19.78], [-3.2, 9.58, 19.81], [-0.82, 2.45, 18.19]], "largest_force_eV_per_A": 0.027}, "notes_on_the_results": {"warnings": ["The joined cell has rearranged, moving an atom of Si in MoSi₂ by 2.2 Å, and another search could end elsewhere."]}, "run_times": ["structure search with the learned potential PET-MAD and D3 (85 atoms): 163 s on 16 vCPUs (AMD EPYC).", "r²SCAN+rVV10 relaxation of a slab in our DFT code, 5 runs (40 to 85 atoms): 38 to 179 s each on 16 vCPUs (AMD EPYC, Intel Xeon).", "r²SCAN+rVV10 single point of a slab in our DFT code, 5 runs (40 to 85 atoms): 52 to 169 s each on 16 vCPUs (AMD EPYC, Intel Xeon)."]}